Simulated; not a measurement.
{"formula": "Cu2Au5", "space_group": "C2/c", "property": "electric field gradients and quadrupole couplings", "method": {"name": "r²SCAN", "program": "dft", "known_error": "These runs use's own PAW data, which differ from the ground state's."}, "notes": ["The gradients are for atoms at rest. Vzz is the tensor's principal value of largest size. A coupling is the size of eQVzz/h, for the isotope's tabulated quadrupole moment Q (Stone, IAEA, INDC(NDS)-0833, 2021). A site's number counts its element's sites in the structure's order.", "Spin–orbit coupling is left out, which can move the gradients at and beside Au. In our tests it moved some heavy elements' by next to nothing, and Bi's in Bi₂Se₃ by over half."], "caution": "Some of these results are doubtful; see the notes after them.", "values": {"sites": {"Cu": {"Vzz_1e21_V_per_m2": -0.47, "asymmetry": 0.13, "isotope": "63Cu", "quadrupole_coupling_size_MHz": 2.52, "highest_NQR_line_MHz": 1.26}, "Au1": {"Vzz_1e21_V_per_m2": 6.87, "asymmetry": 0.78, "Vzz_axis": "along b", "isotope": "197Au", "quadrupole_coupling_size_MHz": 90.9, "highest_NQR_line_MHz": 49.8}, "Au2": {"Vzz_1e21_V_per_m2": 5.25, "asymmetry": 0.51, "Vzz_axis": "at 24° to its shortest bond (to Cu)", "isotope": "197Au", "quadrupole_coupling_size_MHz": 69.5, "highest_NQR_line_MHz": 36.2}, "Au3": {"Vzz_1e21_V_per_m2": -2.65, "asymmetry": 0.97, "isotope": "197Au", "quadrupole_coupling_size_MHz": 35.0, "highest_NQR_line_MHz": 20.1}}}, "structure": {"cell": {"a": 12.762, "b": 4.788, "c": 7.34, "beta": 93.38}, "sites": [["Cu", "8f", 0.0733, 0.1846, 0.1047], ["Au", "4e", 0, 0.7074, 0.25], ["Au", "8f", 0.1295, 0.3154, 0.4566], ["Au", "8f", 0.2153, 0.173, 0.8221]], "relaxed_in": "r²SCAN", "starting_structure": "a calculated one from the Alexandria database"}, "ground_state": {"method": "r²SCAN", "program": "dft", "energy_above_hull_meV_per_atom": 29, "magnetic_order": "none"}, "notes_on_the_results": {"notes": ["At Au1, a coarser mesh of k-points changes the gradient by 7%.", "At Au2, a coarser mesh of k-points changes the gradient by 8%.", "At Au3, a coarser mesh of k-points changes the gradient by 15%.", "By Löwdin's projections in the DFT code, Au1's d orbitals hold 9.77 electrons, and dxy + dx²−y² − (dxz + dyz)/2 − dz² is −0.01, with z along the axis of Vzz; Au2's d orbitals hold 9.78 electrons, and dxy + dx²−y² − (dxz + dyz)/2 − dz² is −0.01, with z along the axis of Vzz; Au3's d orbitals hold 9.77 electrons, and dxy + dx²−y² − (dxz + dyz)/2 − dz² is +0.01, with z along the axis of Vzz. These counts move charge from anions to cations, so they compare only between sites with like neighbours, and to about 0.03 electron. A positive imbalance makes Vzz more positive, but uneven p orbitals, which aren't counted, often outweigh it.", "The gradient at Au1, Au2 and Au3 is less sure than the known error says. Those of linear gold(I) were 11 to 38% too small, and those of square-planar gold(III) up to 1.9 mm/s off, most of all where the measured one is near zero.", "At Cu, a coarser mesh of k-points may change the gradient by up to a quarter, or by 0.04 × 10²¹ V/m² where it is small.", "Where the asymmetry is near 1, Vzz's sign and axis say little."]}, "run_times": {"this_property": ["r²SCAN single point with electric field gradients (14 atoms, 900 k-points): 2.5 min on 16 vCPUs (Intel Xeon).", "r²SCAN single point with electric field gradients on a coarser k-mesh as a check (14 atoms, 480 k-points): 2.2 min on 4 vCPUs (Intel Xeon).", "r²SCAN single point (14 atoms, 400 k-points): 42 s on 16 vCPUs (Intel Xeon).", "Together these used 59 vCPU-minutes."]}}